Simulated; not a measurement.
{"formula": "C6H10N4", "space_group": "P2_1/c", "property": "relaxed structure and formation energy", "method": {"name": "r²SCAN+rVV10", "program": "dft", "known_error": "On molecular and organic crystals with hydrogen in our tests, none with a Hubbard U, it put 14 formation energies 0.1 eV per atom below their measured enthalpies, and made volumes 5% too small, on average. Its competing phases and elements may have used any of our builds. Put on one zero, their energies agreed within 0.13 meV per atom in nine of ten, but about one magnetic run in fifty ended in another state."}, "notes": ["DFT took every step of the relaxation. No distortion of lower symmetry was looked for, except any that an order of spins or orbitals brings, so the crystal may be unstable against one.", "The hull is built from a list of measured and predicted phases of these elements, in the same method. Most of those were relaxed by a learned potential and then loosely by DFT, which in a few left the potential's cell as it was.", "The formation energy leaves out zero-point energy, which matters with so much hydrogen, and in our tests those of compounds rich in N–H bonds lay 0.06 to 0.19 eV per atom below their measured enthalpies.", "The cohesive energy is relative to free atoms, and not to free molecules.", "An organic compound can lie far above the hull and still keep, since its bonds change only over high barriers.", "The groups are judged by their atoms' distances, and leave out bonds to metals.", "A label such as C1 counts that element's sites, in the structure's order.", "The formation energy is relative to graphite, H₂ molecules and N₂ molecules.", "In a crystal of molecules, the gap in r²SCAN+rVV10 was typically 35 to 45% narrower than by G₀W₀ in our tests."], "caution": "Some of these results are doubtful; see the notes after them.", "values": {"formation_energy_eV_per_atom": -0.075, "energy_above_hull_meV_per_atom": 173, "cohesive_energy_eV_per_atom": 4.51, "band_gap_eV": 2.83, "gap_is_direct": false, "least_direct_gap_eV": 2.91, "density_g_per_cm3": 1.47, "volume_Å3_per_atom": 7.79, "magnetic_order": "none", "covalent_groups_of_non_metals_per_formula_unit": {"C6H10N4": 1}, "dimensions_of_bonding": 0, "is_polar": false, "nearest_neighbours_Å": {"H–N": 1.03, "C–H": 1.09, "C–N": 1.29}, "neighbours": {"C1": "2 N at 1.29 and 1.35 Å and 1 C at 1.47 Å", "C2 and C3": "2 H at 1.09 to 1.10 Å (107 to 108° apart), 1 N at 1.46 to 1.48 Å and 1 C at 1.55 Å (N–C–C 101 to 106°)", "H1, H2, H3 and H4": "1 C at 1.09 to 1.10 Å", "H5": "1 N at 1.03 Å, facing 1 N at 1.90 Å (N–H···N 156°)", "N1": "2 C at 1.29 and 1.48 Å (106° apart)", "N2": "1 H at 1.03 Å and 2 C at 1.35 and 1.46 Å (C–N–C 108°)"}, "lowest_mixture_of_other_formulas": [{"formula": "NH3", "space_group": "P2_13", "share_of_atoms": 0.6, "formation_energy_eV_per_atom": -0.365, "structure_is_from": "the Materials Project"}, {"formula": "C", "share_of_atoms": 0.275}, {"formula": "C3H6N6", "space_group": "P2_1/c", "share_of_atoms": 0.125, "formation_energy_eV_per_atom": -0.23}], "energy_above_that_mixture_meV_per_atom": 173}, "measured": ["Measured at 163 K: a = 5.152 Å, b = 10.472 Å, c = 7.029 Å and β = 119.23° (Brennan and McKee, Acta Crystallographica C, 1999; COD 2008869). The relaxed volume is 5.9% smaller. In the measured cell, the relaxed fractional coordinates put every atom but H within 0.13 Å of its measured place, and every H within 0.27 Å. A measured place of H is often rough, above all where it was found with X-rays, which hardly see H and put it too near the atom that it is bonded to.", "Measured: volume 8.27 Å³/atom (163 K, diffraction)."], "structure": {"cell": {"a": 5.11, "b": 9.966, "c": 7.094, "beta": 120.44}, "sites": [["C", "4e", 0.0603, 0.0392, 0.1013], ["C", "4e", 0.0943, 0.151, 0.3824], ["C", "4e", 0.3977, 0.1688, 0.3858], ["H", "4e", 0.0108, 0.7468, 0.1197], ["H", "4e", 0.1256, 0.0953, 0.5258], ["H", "4e", 0.4321, 0.228, 0.8494], ["H", "4e", 0.4055, 0.6404, 0.9576], ["H", "4e", 0.5064, 0.0665, 0.1587], ["N", "4e", 0.107, 0.5746, 0.3181], ["N", "4e", 0.3541, 0.0769, 0.2117]], "relaxed_in": "r²SCAN+rVV10", "before_relaxation": {"source": "a measured one from the Crystallography Open Database", "space_group": "P2_1/c", "cell": {"a": 5.152, "b": 10.472, "c": 7.029, "beta": 119.23}, "sites": [["C", "4e", 0.0542, 0.0405, 0.0983], ["C", "4e", 0.0769, 0.1529, 0.3717], ["C", "4e", 0.3804, 0.1636, 0.3814], ["H", "4e", 0.0136, 0.7385, 0.1451], ["H", "4e", 0.0991, 0.1134, 0.5068], ["H", "4e", 0.426, 0.247, 0.8623], ["H", "4e", 0.4578, 0.6298, 0.9795], ["H", "4e", 0.468, 0.0691, 0.158], ["N", "4e", 0.1115, 0.5719, 0.3197], ["N", "4e", 0.335, 0.0845, 0.1983]]}}, "notes_on_the_results": {"notes": ["Its volume ends 6% smaller than in the measured structure from which it began. The calculation leaves out thermal and zero-point expansion.", "The strongest bonds, judged by their lengths, form separate C₆H₁₀N₄ groups, and the shortest contact between those is H–N at 1.90 Å. Between atoms other than H it is N–N at 2.87 Å.", "Started from a learned potential's guess instead, DFT ends with 20 of the 40 atoms over 0.15 Å from the places that are given, by up to 0.29 Å for H. That is 10 meV lower for all 40 atoms together.", "Another structure of this formula, a measured one (COD 4039025) in space group P2_1/c too, made of separate C₆H₁₀N₄ molecules whose atoms are bonded differently, lies 68 meV per atom below the crystal. That structure has a formation energy of −0.143 eV per atom and 7.5 Å³ per atom, and is listed with 40 atoms in its primitive cell. On its own mesh of k-points, that structure's gap is 3.1 eV in r²SCAN+rVV10.", "No moments survive from a start with parallel spins.", "The band gap is indirect, from a point near k = (0.04, 0, −0.38) to Γ. The least direct gap lies at a point near k = (0, 0, 0.07). Here k is in the reciprocal axes of the conventional cell."]}, "run_times": {"relaxation_and_ground_state": ["The learned potential PET-MAD, first guess at the structure, which DFT may not use (40 atoms): 19 s on 4 vCPUs (AMD EPYC).", "r²SCAN+rVV10 single point, 2 runs (40 atoms, 40 k-points, spin-polarised): 10 s each on 16 vCPUs (AMD EPYC).", "r²SCAN+rVV10 relaxation, 7 runs (40 atoms): from 7 s (40 k-points, 2 steps) to 28 s (40 k-points, 15 steps) on 16 vCPUs (AMD EPYC), summing to 1.8 min.", "r²SCAN+rVV10 single point with band energies, 3 runs (40 atoms, 40 k-points): from 5 s (bands at 16 k-points) to 12 s (bands at 98 k-points) on 16 vCPUs, summing to 24 s.", "Together these used 41 vCPU-minutes."]}}